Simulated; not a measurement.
{"formula": "K4AmNb5O15", "space_group": "C2/m", "property": "relaxed structure and formation energy", "method": {"name": "r²SCAN", "program": "dft", "known_error": "On compounds of Pa to Cm in our tests, with or without rVV10, it missed over 50 measured formation enthalpies by 0.07 to 0.08 eV per atom and 147 volumes by 2.2% on average."}, "notes": ["DFT took every step of the relaxation. No distortion of lower symmetry was looked for, except any that an order of spins or orbitals brings, so the crystal may be unstable against one.", "The values with spin–orbit coupling rest on a further run, with no atom moved and the spins started along c. All the others leave it out. With Pa to Cm we haven't tested the coupling's effect on the formation energy against measurement, and it can differ much between functionals and between programs.", "The hull is built from a list of measured and predicted phases of these elements, in the same method. Most of those were relaxed by a learned potential and then loosely by DFT, which in a few left the potential's cell as it was.", "In our tests the cohesive energies of 22 transition metals missed by 0.4 eV per atom on average, and a compound carries its elements' errors in proportion.", "In our tests the cohesive energies of Th to Cm missed by up to 1 eV per atom.", "The density takes Am's mass number as 243.", "The states at the Fermi level are averaged over about 0.1 eV.", "A label such as K1 counts that element's sites, in the structure's order.", "The formation energy is relative to bcc K, distorted double hcp Am (antiferromagnetic in r²SCAN, unlike the real metal), bcc Nb and O₂ molecules.", "Our list of phases has no other structure of this formula, so none was compared.", "Nearly all the compounds of Am from which the hull is built are copies of like elements' compounds, so a missing competing phase is likelier than usual.", "A partly filled 5f shell has several states in r²SCAN, and a calculation can end in one that is up to 0.1 eV per atom above the lowest, with another gap and another ranking of the magnetic orders. In our tests against measurement, r²SCAN bound trivalent americium too weakly, by about 0.8 eV for each Am atom, and tetravalent by 0.4. So it can make americium divalent where it really isn't.", "The moments on americium are the spins alone, without the orbital moment. In trivalent americium, the usual kind, the orbital moment cancels the spin, so americium may really have no moment.", "Americium has no stable isotope, so this crystal is radioactive.", "r²SCAN puts the filled 5f levels of americium too high and the empty ones too low, which can close a gap, and then makes its magnetic order unreliable.", "Without a U, r²SCAN can turn an insulating oxide or halide with moments into a metal.", "r²SCAN can give a metal moments that are too large, or that the real one lacks, and can choose the wrong order."], "caution": "Some of these results are doubtful; see the notes after them.", "values": {"formation_energy_eV_per_atom": -2.843, "energy_above_hull_meV_per_atom": 0, "cohesive_energy_eV_per_atom": 6.06, "band_gap_eV": 0.0, "states_at_fermi_level_per_eV_per_atom": 0.18, "unenhanced_sommerfeld_coefficient_mJ_per_K2_per_mol_of_atoms": 0.43, "density_g_per_cm3": 5.71, "volume_Å3_per_atom": 12.84, "magnetic_order": "ferromagnetic", "kind_of_order_is_decided_in_this_method": false, "net_moment_μB_per_formula_unit": 6.63, "formation_energy_with_spin_orbit_eV_per_atom": -2.841, "band_gap_with_spin_orbit_eV": 0.0, "states_at_fermi_level_with_spin_orbit_per_eV_per_atom": 0.26, "dimensions_of_bonding": 3, "is_polar": false, "nearest_neighbours_Å": {"Nb–O": 1.98, "Am–O": 2.76, "K–O": 2.81}, "neighbours": {"K1 and K2": "12 O at 2.81 to 2.89 Å [KO₁₂ cuboctahedron]", "Am": "12 O at 2.76 to 2.83 Å [AmO₁₂ cuboctahedron]", "Nb1, Nb2 and Nb3": "6 O at 1.98 to 2.02 Å [NbO₆ octahedron]", "O1": "2 Nb at 2.02 Å (180° apart), 2 Am at 2.83 Å and 2 K at 2.85 Å", "O2 and O4": "2 Nb at 1.98 to 2.00 Å (179 to 180° apart) and 4 K at 2.81 to 2.83 Å", "O3, O5 and O6": "2 Nb at 1.99 to 2.02 Å (175 to 177° apart), 1 Am at 2.76 to 2.79 Å and 3 K at 2.83 to 2.89 Å"}, "shortest_distances_of_other_pairs_Å": {"K–Nb": 3.44, "Am–Nb": 3.47, "Nb–Nb": 3.98, "K–K": 3.98}, "lowest_mixture_of_other_formulas": [{"formula": "KNbO3", "space_group": "R3m", "share_of_atoms": 0.6, "formation_energy_eV_per_atom": -2.777, "structure_is_from": "the Materials Project"}, {"formula": "KAmNb2O6", "space_group": "Fm-3m", "share_of_atoms": 0.4, "formation_energy_eV_per_atom": -2.894, "structure_is_by_analogy": true}], "energy_above_that_mixture_meV_per_atom": -19}, "structure": {"cell": {"a": 16.983, "b": 5.664, "c": 6.935, "beta": 105.76}, "sites": [["K", "4i", 0.2008, 0, 0.7998], ["K", "4i", 0.3998, 0, 0.5967], ["Am", "2a", 0, 0, 0], ["Nb", "2c", 0, 0, 0.5], ["Nb", "4i", 0.2009, 0, 0.3028], ["Nb", "4i", 0.3988, 0, 0.0989], ["O", "2b", 0, 0.5, 0], ["O", "4f", 0.25, 0.25, 0.5], ["O", "4i", 0.0984, 0, 0.3949], ["O", "4i", 0.2994, 0, 0.197], ["O", "8j", 0.0486, 0.2455, 0.7062], ["O", "8j", 0.1459, 0.2452, 0.099]], "relaxed_in": "r²SCAN", "before_relaxation": {"source": "a guess, made by putting other elements into another crystal's structure, with its cell estimated from like compounds, by learned potentials and a fit to DFT's volumes", "space_group": "C2/m", "cell": {"a": 17.099, "b": 5.702, "c": 6.984, "beta": 105.77}, "sites": [["K", "4i", 0.2002, 0, 0.8002], ["K", "4i", 0.4001, 0, 0.5983], ["Am", "2a", 0, 0, 0], ["Nb", "2c", 0, 0, 0.5], ["Nb", "4i", 0.2008, 0, 0.3027], ["Nb", "4i", 0.399, 0, 0.0989], ["O", "2b", 0, 0.5, 0], ["O", "4f", 0.25, 0.25, 0.5], ["O", "4i", 0.0983, 0, 0.3948], ["O", "4i", 0.2997, 0, 0.1975], ["O", "8j", 0.0483, 0.2451, 0.707], ["O", "8j", 0.1456, 0.2447, 0.0989]]}}, "notes_on_the_results": {"notes": ["Through its 12 O, Am shares faces with 8 Nb, and corners with 2 Am. Through their 6 O, Nb1 and Nb3 each share faces with 2 Am, and corners with 6 Nb (Nb–O–Nb 175 to 180°). Through its 6 O, Nb2 shares a face with 1 Am, and corners with 6 Nb (Nb–O–Nb 175 to 180°). That count leaves out K.", "The relaxed crystal is itself among the listed phases, one built by analogy with a form of K₄BaNb₅O₁₅.", "The magnetic order is undecided, since the lowest states are too close to rank with confidence."]}, "run_times": {"relaxation_and_ground_state": ["r²SCAN single point, 21 runs (spin-polarised): from 31 s (25 atoms, 36 k-points) to 5.0 min (50 atoms, 162 k-points) on 16 vCPUs (Intel Xeon), summing to 28 min.", "r²SCAN relaxation (25 atoms, 128 k-points, spin-polarised, 6 steps): 4.1 min on 16 vCPUs (Intel Xeon).", "r²SCAN single point with band energies (25 atoms, 324 k-points, bands at 216 k-points, spin-polarised): 4.6 min on 16 vCPUs (Intel Xeon).", "r²SCAN single point with density of states (25 atoms, 60 k-points, 480-point k-mesh for the density of states, spin-polarised): 83 s on 16 vCPUs (Intel Xeon).", "r²SCAN+SOC single point with density of states (25 atoms, 60 k-points, 480-point k-mesh for the density of states): 12 min on 16 vCPUs (Intel Xeon).", "Together these used 13 vCPU-hours."]}}